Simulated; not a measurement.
{"formula": "BaYZn2Ge2", "space_group": "P-3m1", "property": "electric field gradients and quadrupole couplings", "method": {"name": "r²SCAN", "program": "dft", "known_error": "In our tests on 74 crystals, 83 quadrupole couplings of various elements lay typically 10% from the measured ones, and within 25% four times in five, though small ones can be far off."}, "notes": ["The gradients are for atoms at rest. Vzz is the tensor's principal value of largest size. A coupling is the size of eQVzz/h, for the isotope's tabulated quadrupole moment Q (Stone, IAEA, INDC(NDS)-0833, 2021)."], "caution": "Some of these results are doubtful; see the notes after them.", "structure": {"cell": {"a": 4.252, "c": 9.051}, "sites": [["Ba", "1a", 0, 0, 0], ["Y", "1b", 0, 0, 0.5], ["Zn", "2d", "1/3", "2/3", 0.2876], ["Ge", "2d", "1/3", "2/3", 0.7189]], "relaxed_in": "r²SCAN", "starting_structure": "a calculated one from the Alexandria database"}, "values": {"sites": {"Ba": {"Vzz_1e21_V_per_m2": -7.35, "asymmetry": 0.0, "isotope": "137Ba", "quadrupole_coupling_size_MHz": 42.0, "highest_NQR_line_MHz": 21.0}, "Y": {"Vzz_1e21_V_per_m2": 0.97, "asymmetry": 0.0}, "Zn": {"Vzz_1e21_V_per_m2": 5.81, "asymmetry": 0.0, "Vzz_axis": "along c", "isotope": "67Zn", "quadrupole_coupling_size_MHz": 17.1, "highest_NQR_line_MHz": 5.14}, "Ge": {"Vzz_1e21_V_per_m2": -1.59, "asymmetry": 0.0, "isotope": "73Ge", "quadrupole_coupling_size_MHz": 7.54, "highest_NQR_line_MHz": 1.26}}}, "ground_state": {"method": "r²SCAN", "program": "dft", "energy_above_hull_meV_per_atom": 27, "magnetic_order": "none"}, "notes_on_the_results": {"notes": ["At Ba, Y and Ge, a coarser mesh of k-points may change the gradient by up to a quarter, or by 0.04 × 10²¹ V/m² where it is small."]}, "run_times": {"this_property": ["r²SCAN single point with electric field gradients (6 atoms, 3,087 k-points): 14 s on 16 vCPUs (AMD EPYC).", "r²SCAN single point with electric field gradients (6 atoms, 1,575 k-points): 25 s on 4 vCPUs (Intel Xeon).", "Together these used 5.4 vCPU-minutes."]}}